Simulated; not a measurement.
{"formula": "Na5Nd4Ge4O16F", "space_group": "I-4", "property": "effective masses", "method": {"name": "r²SCAN without spin–orbit coupling or phonons, as the bare bands' conductivity masses, averaged over each edge's carriers at 300 K", "program": "Our DFT code and BoltzTraP2 26.3.1"}, "notes": ["A carrier's mass is the harmonic mean over directions.", "The distance to the next band is the least at one k-point, among the states within 0.1 eV of the edge.", "Real 4f levels, which are left out, can lie within the gap, and then take the place of a band edge.", "Values are capped at 50 mₑ. A heavier mass is only rough, and the interpolation's noise can make it far too light.", "The remaining notes are on the crystal's structure and ground state.", "Nd is calculated as trivalent, with its 4f electrons held in the core, so their moment and levels are left out. Its PAW file is pslibrary's, regenerated with an added f projector that was set by agreement with VASP.", "The gap in r²SCAN is usually too narrow, but the 4f levels that are left out, above all Pr's and Tb's, can really lie inside a wide gap, and make the real one narrower still."], "caution": "Some of these results are doubtful; see the notes after them.", "values": {"electron_mass_mₑ": 0.48, "electron_masses_by_direction_mₑ": {"in the ab plane": 0.47, "along c": 0.48}, "electron_density_of_states_mass_mₑ": 0.47, "effective_density_of_conduction_states_at_300_K_per_cm3": 8e+18, "conduction_bottom_at": "Γ", "distance_to_the_next_conduction_band_eV": 1.48, "hole_mass_mₑ": 12, "hole_masses_by_direction_mₑ": {"in the ab plane": "over 50", "along c": 4.6}, "hole_density_of_states_mass_mₑ": 12, "effective_density_of_valence_states_at_300_K_per_cm3": 1e+21, "valence_top_at": "Γ", "distance_to_the_next_valence_band_eV": 0.0}, "structure": {"cell": {"a": 12.043, "c": 5.692}, "sites": [["Na", "2a", 0, 0, 0], ["Na", "8g", 0.0873, 0.3953, 0.4749], ["Nd", "8g", 0.1156, 0.8182, 0.4741], ["Ge", "8g", 0.1026, 0.2479, 0.9894], ["O", "8g", 0.0345, 0.2167, 0.7249], ["O", "8g", 0.0463, 0.1731, 0.2234], ["O", "8g", 0.1071, 0.3912, 0.0412], ["O", "8g", 0.2044, 0.7603, 0.078], ["F", "2b", 0, 0, 0.5]], "relaxed_in": "r²SCAN", "starting_structure": "a calculated one from the Materials Project"}, "ground_state": {"method": "r²SCAN", "program": "our DFT code", "energy_above_hull_meV_per_atom": 4, "magnetic_order_without_4f_moments": "none"}, "notes_on_the_results": {"notes": ["Holes, whose edge lies at Γ: 60 mₑ in the ab plane and 4.61 along c, with a harmonic mean of 12.0. Their density-of-states mass, with all bands and valleys, is 11.7 mₑ. At the edge's own wavevector, the next band lies 0.04 eV lower. Among the states within 0.1 eV of the edge, that vertical distance falls to zero."], "on_the_method": {"known_error": "We have no test on bands as narrow as its holes', whose masses depend strongly on the functional, and whose real carriers often hop as small polarons."}}, "run_times": {"this_property": ["Our DFT code, r²SCAN single point with band energies, 5 runs (30 atoms, 24 k-points): from 17 s (bands at 28 k-points) to 92 s (bands at 320 k-points) on 16 vCPUs (AMD EPYC), summing to 4.2 min.", "BoltzTraP2, band interpolation and Boltzmann transport (30 atoms, 9 bands, 201 irreducible k-points): 4 s on 4 vCPUs (AMD EPYC).", "Together these used 67 vCPU-minutes."]}}